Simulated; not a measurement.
{"fragment": "WO2F", "formula": "WO2F", "face": "tetragonal WSi₂(112)", "about": "Part of a network of reactions for the thermal atomic layer deposition of WSi2 on itself. The slab was cut from the crystal at rev-vdW-DF2's lattice (a = 3.226, c = 7.858 Å), and is 8.4 Å thick, with its lowest 57% of atoms held and Si outermost. In rev-vdW-DF2 it had the lowest surface energy of 19 endings of 9 low-index faces that aren't polar, each in its smallest cell, at chemical potentials midway between those of the film's equilibria with its two neighbouring solids. In rev-vdW-DF2's tests of this slab with Cl, CO and an adatom, a finer k-mesh than the energies' moved an energy of adsorption by up to 0.005 eV (0.3%), a wider cell (where the site was the same) by 0.04 eV (2.4%), and more held layers by 0.09 eV (5.5%), where the percentages are of those energies' mean size. Its outer atoms shift off their symmetric places, in patterns that lie within 0.02 eV a cell of one another. The film is taken to be this form of the crystal, though it may grow in another, or be amorphous.", "method": "Plane-wave PAW DFT. rev-vdW-DF2 made the structures and vibrations, from starts that learned potentials proposed, and r²SCAN+rVV10, optB88-vdW and RPBE are single points on those structures. optB88-vdW is close kin to rev-vdW-DF2, so their agreement shows little, and RPBE has no dispersion, so it binds large fragments too weakly. A star marks what is adsorbed. Each fragment is alone in its cell on a clean face, where a film that grows is crowded and rough. Energies are electronic, with no zero-point energy unless they say so. The slab is W24Si60, with its lowest 48 atoms held, in a cell of 1.24 nm² by 25 Å, with a dipole correction. Its k-mesh is 2×2 shifted for structures and 3×3 for energies, which are extrapolated from a Gaussian smearing of 0.2 eV. Each energy had a search for lower electronic states. rev-vdW-DF2's also tested for a magnet, and the other methods have spin only where it found one. Free molecules and solids were relaxed in rev-vdW-DF2 too, in cells and meshes of their own, and each method has one cutoff for them and the slab. Atoms count as bonded within 1.22 times the sum of their covalent radii plus 0.1 Å, and hollows of different stacking aren't told apart. Wavenumbers are with the slab held still, so by the reduced mass the stretch of a bond to one of its atoms is too low, by up to about half where that atom is much the lighter.", "search": "The learned potential PET-MAD relaxed 112 starts, which were made by docking it at random sites. It then tried 64 changes to the lowest. Another learned potential relaxed 144 more starts. DFT relaxed 5 of the proposed structures.", "known_errors": ["Against 9 binding energies of H, O and small molecules on Ru, Rh and Ir, derived from measurements, the mean absolute error was 0.33 eV (29% of the mean size) in rev-vdW-DF2, 0.49 (43%) in r²SCAN+rVV10, 0.33 (29%) in optB88-vdW and 0.29 (25%) in RPBE. In rev-vdW-DF2, all of them were too strong. RPBE's error is mostly that of NH₃ and two alkanes, which it binds too weakly or not at all. In rev-vdW-DF2, 7 differences between them of over 0.2 eV (0.61 on average) were 25% off, and 100% had the right sign. So rev-vdW-DF2 missed our pass mark (0.2 eV and 25%, with differences under 50% off and 85% right in sign). Trends between faces are barely tested. No measured case had a halogen, a precursor or a large ligand, or was on Mo or a compound.", "In all 26 whole reactions that were checked against tabulated enthalpies (of metal halides, carbonyls and RuO₄), all four methods put the way from the gaseous precursor to the film too far uphill, by a mean 1.6 to 1.9 eV a molecule (47% to 57% of the mean size). Their spread doesn't show this error, and how it's shared among the steps is unknown.", "A random 75 early fragments were searched again, about three times as hard and from another seed. In rev-vdW-DF2 that found a state over 0.1 eV lower (3% of a mean formation energy) in 6 of them, by at most 0.8 eV. The larger ones among them had had about 50 to 65 starts on PET-MAD, where later ones have 112."], "first_starts_that_became_something_else_on_PET-MAD": {"WO2* + F*": 6, "WOF* + O*": 2}, "adsorption_energy_eV": {"reaction": "WO2F(g) → WO2F*", "unpaired_electrons_in_the_gas": 1, "rev-vdW-DF2": -4.62, "r²SCAN+rVV10": -5.09, "optB88-vdW": -4.54, "RPBE": -3.5, "range": "1.59 eV, 36% of their mean size (0.55 eV without RPBE)", "signs": "agree"}, "formation_energy_eV": {"reaction": "W(solid) + HF(g) + 2 H2O(g) → WO2F* + 2.5 H2(g)", "rev-vdW-DF2": -2.84, "r²SCAN+rVV10": -3.06, "optB88-vdW": -3.12, "RPBE": -2.17, "range": "0.95 eV, 34% of their mean size (0.28 eV without RPBE)", "signs": "agree"}, "desorption": {"about": "Whole, by detailed balance with an ideal gas, assuming that every collision sticks with no barrier, on 15 sites a nm². It may react sooner. The adsorbate's atoms vibrate harmonically on a rigid slab, with imaginary modes and those under 50 cm⁻¹ raised to that, which understates the entropy of what is loosely bound.", "°C": [200, 300, 400], "rev-vdW-DF2_zero_point_change_on_adsorbing_eV": 0.04, "free_energy_of_adsorption_at_10_Pa_eV": {"rev-vdW-DF2": [-3.11, -2.8, -2.5], "r²SCAN+rVV10": [-3.58, -3.27, -2.97], "optB88-vdW": [-3.03, -2.73, -2.43], "RPBE": [-1.99, -1.69, -1.39]}, "log10_rate_constant_per_s": {"rev-vdW-DF2": [-29.4, -21.0, -15.1], "r²SCAN+rVV10": [-34.4, -25.1, -18.6], "optB88-vdW": [-28.6, -20.3, -14.5], "RPBE": [-17.5, -11.2, -6.8], "range": [16.9, 13.9, 11.8], "range_without_RPBE": [5.8, 4.8, 4.1]}}, "in_rev-vdW-DF2": {"bonded": "W to 5 Si and 2 W; O to 1 Si (×2)", "bonds_to_the_slab_Å": {"W1–Si(s)": [2.57, 2.64, 2.71, 2.88, 2.88], "W1–W(s)": [3.31, 3.32], "O3–Si(s)": [1.69], "O4–Si(s)": [1.69]}, "own_bonds_Å": {"W1–F2": 1.92, "W1–O3": 1.93, "W1–O4": 1.93}, "bader_charge_e": -1.59, "bader_charges_e": {"W1": 1.66, "F2": -0.62, "O3": -1.31, "O4": -1.31}, "work_function_eV": {"clean": 4.63, "with_it": 5.18}, "d_band_centre_of_the_bonded_atoms_when_clean_eV": -0.31, "largest_move_of_a_slab_atom_Å": 0.43, "wavenumbers_cm-1": "89 100 123 131 169 215 263 538 547 594 601 612", "poses_and_their_eV_above_it_on_the_structures_mesh": [["W to 5 Si and 2 W; O to 1 Si (×2)", 0.0], ["W to 3 Si and 1 W; O to 1 Si (×2)", 0.18], ["W to 3 Si and 1 W; O to 1 Si (×2)", 0.21], ["W to 3 Si and 1 W; O to 1 Si", 0.64]], "structure_Å": "W1 0.00 0.00 0.90; F2 0.70 0.71 2.54; O3 0.70 -1.71 1.45; O4 -1.72 0.68 1.45; Si(s) -0.04 -0.04 -1.74; W(s) 2.43 -0.79 -1.22; W(s) -0.79 2.41 -1.22; Si(s) 1.58 1.57 -0.38; Si(s) -1.64 -1.65 -0.49; Si(s) 1.04 -2.54 0.02; Si(s) -2.54 1.01 0.02"}, "run_times": ["a search for a fragment's poses with the learned potential PET-MAD (88 atoms): 566 s on 16 vCPUs (AMD EPYC).", "relaxations with a learned potential, and not DFT (88 atoms): 23 s on one shared H100.", "rev-vdW-DF2 relaxation of a slab, 6 runs (84 to 88 atoms): 26 to 175 s each on 16 vCPUs (AMD EPYC).", "rev-vdW-DF2 single point on a slab, with a search for lower electronic states, 3 runs (84 to 88 atoms): 16 to 417 s each on 16 vCPUs (AMD EPYC).", "r²SCAN+rVV10 single point on a slab, with a search for lower electronic states, 2 runs (84 to 88 atoms): 82 to 175 s each on 16 vCPUs (AMD EPYC).", "optB88-vdW single point on a slab, with a search for lower electronic states, 2 runs (84 to 88 atoms): 29 to 61 s each on 16 vCPUs (AMD EPYC).", "RPBE single point on a slab, with a search for lower electronic states, 2 runs (84 to 88 atoms): 19 to 37 s each on 16 vCPUs (AMD EPYC).", "rev-vdW-DF2 force constants of an adsorbate by finite differences in the DFT code (88 atoms): 339 s on 16 vCPUs (AMD EPYC)."]}